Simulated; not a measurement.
{"title": "HI turning NH₂ into NH₃, on AlN(10-10), with one NH₂ on each top Al and one H on each top N", "sort": "an anion's removal by an acid", "process": "chemical etching, by neutral molecules or atoms in a vacuum, with no ions, light or solvent", "equation": "*Al + *NH₂ + HI(g) → *Al–I + NH₃(g)", "notation": "A star marks an atom that is bound to the rest of the solid, a dot a dangling bond, and (g) one molecule or atom in the gas.", "surface": "AlN(10-10), with one NH₂ on each top Al and one H on each top N.", "molecules": ["HI, hydrogen iodide"], "series": [{"series": "A molecule parts over two of the surface's atoms (the proton's relay: none; the surface: AlN(10-10), with one NH₂ on each top Al and one H on each top N; the atoms to which its halves are drawn: Al and NH₂)", "what_changes": "the etchant", "here": "HI"}, {"series": "A molecule parts over two of the surface's atoms (the etchant: HI; the proton's relay: none; the atoms to which its halves are drawn: a cation and NH₂)", "what_changes": "the surface and its site", "here": "AlN(10-10), with one NH₂ on each top Al and one H on each top N; Al and NH₂"}], "method": {"slab": "The slab was cut from the bulk crystal, with 4 bilayers and the same ending on its back. That and the lowest 2 bilayers are held. The best arrangements from annealing with the learned potential PET-MAD-S were at most 0.01 eV lower in DFT. For this record DFT relaxed all but the 72 held atoms of the slab's 144 (Al₄₈N₆₀H₃₆), in a periodic cell of 10.56 by 9.95 Å at 118° (0.93 nm²) that is 30 Å high. The cell's sides and the held atoms' places were set beforehand, with our DFT code, another plane-wave PAW code.", "dft": "Plane-wave PAW DFT in VASP 6.6.1, with a cutoff of 500 eV, the Γ point alone, Gaussian smearing of 0.01 eV and a dipole correction. Each gas is one molecule in a box, at the same cutoff. The PAW datasets are VASP's Al, H_GW, I and N_GW_new, whose projectors are applied in real space on slabs. Structures were converged on r²SCAN+rVV10's own forces, to 0.03 eV/Å unless a doubt says otherwise, by our optimiser, in which a learned potential only chooses the next point. Each energy is then a single point from a fresh start, with its total moment held at a whole number. Where a closed shell on a slab had orbitals that polarise easily, or a narrow gap, a start with opposed moments was tried too, and a triplet if that won, if the gap was narrow or, in r²SCAN+rVV10, if one atom had filled and empty levels close together. A molecule with a small gap was tried at other total moments. Other methods began from r²SCAN+rVV10's moments, and on a slab kept an open shell's total. The lowest state is given, and that search can miss a lower one. The values in HSE06-D3(BJ), rev-vdW-DF2 and RPBE are such single points on r²SCAN+rVV10's structures, and not those methods' own minima or saddles. RPBE has no dispersion term, so can put a state that dispersion binds, as it does a large adsorbed molecule, far too high. Short launches in RPBE start each run, seed its spins, and print the charges of r²SCAN+rVV10's orbitals, which they then hold still. Their energies and forces, of which VASP can warn, aren't used. HSE06's exact exchange is on VASP's coarser grid (PRECFOCK = Fast), which by an estimate puts about 1% of such cases off by 0.02 to 0.05 eV, or over 10% of a small value.", "search": "Paths were searched with the potential PET-MAD (PET-MAD-S 1.6, learned from r²SCAN without spin), with D3(BJ) added. From 3 choices of reacting atoms it relaxed 157 poses with the bonds half made, tried to climb from 7 of them to saddles, and drove the bonds from 16 other starts, and found 12 paths, repeats included. The choices were of these sorts: over two bonded atoms; over two atoms that aren't bonded. 3 of the lowest paths were then tried in DFT. The record gives one that runs downhill from the gas if there is one, and otherwise the lowest, preferring those without side reactions. A lower path, or another reaction altogether, may exist. Any barrier between the gas and the path's start wasn't searched for in DFT. Beside those counts, a second search from 26 new starts, with another learned potential, offered DFT one further path. The lowest product was also sought by a second search, from new starts.", "zero_point_terms": "They are harmonic, from the vibrations of 17 atoms at and around the reacting bonds, with all the others held. DFT's are from central differences of 0.03 Å, which soften the turning of an X–H, so that a free H₂'s or HF's reads up to about 200i cm⁻¹. "}, "known_errors": ["This sort of step hasn't been checked against measurements. Where 17 saddles from the same search were set against experiments, mostly for small molecules on silicon and metals, r²SCAN+rVV10's energy from the gas was off by 0.38 eV on average (70% of their mean size), and too low in 16. These checks, and any counts of repeated searches, are from calculations in our DFT code, another code. The quickest 26 of 28 steps that were searched afresh in both codes had the same sort of outcome, though in one a search found only a part of the path. Their r²SCAN+rVV10 barriers and other energies differed by a mean 0.018 eV (under 2%), and by at most 0.05 eV but for two reaction energies (0.13 and 0.28 eV), whose searches probably found different products. The other 2 weren't compared.", "In a random 44 steps with a whole barrier, a harder search from another seed moved that by a mean 0.04 eV (3%), and lowered no highest saddle by over 0.05 eV, but in two it found only a barrier 0.3 or 0.5 eV (5 or 48%) higher. Of eight with a partial or stray path, it lowered one by 1.05 eV (75% of those barriers' mean). Of 11 with no barrier, it gave a saddle in one. ", "Energies are electronic ones, extrapolated to no smearing, with no zero-point, thermal or entropy terms and no spin–orbit coupling. They hold for this slab and coverage, and the slab's size wasn't varied for this case."], "doubts": ["Some of these results are doubtful; see the notes after them."], "reacting_bonds": {"mechanism_searched": "The molecule's I goes to Al. Its H goes to NH₂, which leaves as NH₃.", "site_and_mechanism": "over two atoms that aren't bonded", "bonds_to_form": ["Al85–I145", "N112–H146"], "bonds_to_break": ["I145–H146"], "bonds_free_to_break_or_stay": ["N112–Al90"]}, "outcome": "No saddle was found, and the barrier is unknown. The atoms were dragged into the product's bonding, and fell out of it when they were let go. The path ends +0.07 eV from the products apart, with a force of 1.3 eV/Å, so it may rise well above them.", "values": [{"quantity": "barrier", "definition": "No saddle was found, in r²SCAN+rVV10. The other methods didn't test that.", "eV": null}, {"quantity": "reaction energy", "definition": "The energy of the products apart less that of the reactants apart. It's negative where the step releases energy. The surface after was relaxed from this path's end, and may not be in its lowest form.", "eV": {"r²SCAN+rVV10": -0.62, "HSE06-D3(BJ)": -0.89, "rev-vdW-DF2": -0.6, "RPBE": -0.46}, "agreement": "The slab's 3 methods with dispersion agree on the sign, and span 0.29 eV, or 47% of r²SCAN+rVV10's value. RPBE, without dispersion, has the same sign as r²SCAN+rVV10.", "zero_point_term_to_add_eV": {"r²SCAN+rVV10": 0.1}}, {"quantity": "reaction energy to the lowest product found", "definition": "The same equation's energy, to the lowest product of a separate search over sites and conformers, which a learned potential proposed and DFT relaxed. No path to that product was calculated. This case's series take this value. Its route or site: over two bonded atoms. In it Al85 is bonded to N81, N91, N79 and I145; I145 is bonded to Al85.", "eV": {"r²SCAN+rVV10": -0.7, "HSE06-D3(BJ)": -0.98, "rev-vdW-DF2": -0.69, "RPBE": -0.55}, "agreement": "The slab's 3 methods with dispersion agree on the sign, and span 0.29 eV, or 41% of r²SCAN+rVV10's value. RPBE, without dispersion, has the same sign as r²SCAN+rVV10."}], "states": {"about": "All of these are r²SCAN+rVV10's, unless a key names another method. An atom's number is its place in the cell, and a bonded neighbour is any atom within about 1.3 times the sum of the covalent radii, which at a saddle can be a mere contact. Energies count from the surface before the step, with any arriving gas far away. Stiff vibrations are the harmonic ones above 1300 cm⁻¹, of the atoms around the reacting bonds alone. A slab's gap and edges are those of the whole thin slab at its k-points, surface states and underside included, so they aren't the material's own. Where a molecule has no bound empty level, its LUMO is a state of its box. The dipole is the whole cell's, and is positive where its positive end is on top. Bader's charges are from VASP's smooth valence density, in basins that critic2 found, and in tests lay up to 0.23 e from those of our DFT code (about 6% of Si's, and 10% of H's). ", "in_order": [{"state": "the surface before the step", "is": "a minimum", "lengths_Å": {"N112–Al90": 1.83}, "stiff_vibrations_per_cm": [1561, 1579, 3294, 3300, 3450, 3458, 3555, 3557], "bonded_neighbours_Å": {"Al85": "N97 1.83, N81 1.89, N91 1.90, N79 1.90", "Al90": "N112 1.83, N79 1.89, N96 1.90, N84 1.90", "N112": "H114 1.01, H113 1.02, Al90 1.83"}, "bader_charges_e": {"Al85": 2.42, "Al90": 2.42, "N112": -1.63}, "gap_eV": {"r²SCAN+rVV10": 4.14, "HSE06-D3(BJ)": 4.92}, "band_edges_from_the_vacuum_eV": {"r²SCAN+rVV10": {"highest_filled": -5.28, "lowest_empty": -1.13}, "HSE06-D3(BJ)": {"highest_filled": -5.92, "lowest_empty": -1.0}}, "dipole_e_Å": 0.0}, {"state": "the arriving gas", "is": "a molecule of HI", "lengths_Å": {"I145–H146": 1.61}, "stiff_vibrations_per_cm": [2345], "bonded_neighbours_Å": {"I145": "H146 1.61", "H146": "I145 1.61"}, "bader_charges_e": {"I145": 0.04, "H146": -0.04}, "homo_lumo_gap_eV": {"r²SCAN+rVV10": 5.61, "HSE06-D3(BJ)": 6.2}}, {"state": "the path's start", "is": "a minimum", "energy_eV": -1.51, "lengths_Å": {"Al85–I145": 4.69, "N112–H146": 1.06, "I145–H146": 2.33, "N112–Al90": 1.92}, "bonded_neighbours_Å": {"Al85": "N97 1.83, N81 1.89, N91 1.90, N79 1.91", "Al90": "N79 1.86, N84 1.86, N96 1.89, N112 1.92", "N112": "H113 1.03, H114 1.03, H146 1.06, Al90 1.92", "I145": "none", "H146": "N112 1.06"}, "bader_charges_e": {"Al85": 2.41, "Al90": 2.41, "N112": -1.56, "I145": -0.71, "H146": 0.47, "sum over the atoms from the gas": -0.24}, "gap_eV": {"r²SCAN+rVV10": 3.28, "HSE06-D3(BJ)": 3.78}, "dipole_e_Å": -0.89}, {"state": "the path's end", "is": "no minimum, but the point to which the atoms were dragged", "energy_eV": -0.56, "lengths_Å": {"Al85–I145": 3.23, "N112–H146": 1.02, "I145–H146": 2.84, "N112–Al90": 1.98}}, {"state": "the surface after the step", "is": "a minimum", "lengths_Å": {"Al85–I145": 4.05}, "stiff_vibrations_per_cm": [1548, 3286, 3331, 3519, 3608], "bonded_neighbours_Å": {"Al85": "N97 1.81, N81 1.89, N91 1.90, N79 1.91", "Al90": "N84 1.87, N79 1.87, N96 1.88, I145 2.59", "I145": "Al90 2.59"}, "bader_charges_e": {"Al85": 2.42, "Al90": 2.36, "I145": -0.74}, "gap_eV": {"r²SCAN+rVV10": 4.01, "HSE06-D3(BJ)": 4.77}, "band_edges_from_the_vacuum_eV": {"r²SCAN+rVV10": {"highest_filled": -5.7, "lowest_empty": -1.69}, "HSE06-D3(BJ)": {"highest_filled": -6.35, "lowest_empty": -1.58}}, "dipole_e_Å": -0.31, "other_bonds_since_the_reactants": "Al90–I145 formed"}, {"state": "the leaving gas", "is": "a molecule of NH₃", "lengths_Å": {"N112–H146": 1.01}, "stiff_vibrations_per_cm": [1664, 1666, 3452, 3574, 3577], "bonded_neighbours_Å": {"N112": "H114 1.01, H113 1.01, H146 1.01", "H146": "N112 1.01"}, "bader_charges_e": {"N112": -1.23, "H146": 0.42}, "homo_lumo_gap_eV": {"r²SCAN+rVV10": 6.21, "HSE06-D3(BJ)": 6.75}}]}, "structures": {"about": "Positions in Å of the reacting groups and the atoms that hold them, with the vacuum along +z. The minima and saddles are r²SCAN+rVV10's. The slab is periodic in its plane, so two bonded atoms may be printed a cell apart.", "the path's start": "N79 -3.23 6.07 16.58; N81 -0.50 7.52 16.61; N84 -5.98 4.60 16.59; Al85 -2.13 7.28 17.55; Al90 -4.87 5.83 17.44; N91 -3.02 8.95 17.44; N96 -5.76 7.49 17.45; N97 -1.98 6.66 19.27; N112 -4.62 5.31 19.27; H113 -3.63 5.19 19.50; H114 -5.21 4.49 19.52; I145 -4.97 8.02 21.21; H146 -4.90 6.08 19.93", "the surface after the step": "N79 -3.24 6.06 16.63; N81 -0.49 7.52 16.61; N84 -5.97 4.60 16.63; Al85 -2.10 7.29 17.56; Al90 -4.89 5.86 17.49; N91 -3.02 8.95 17.43; N96 -5.77 7.52 17.40; N97 -1.65 6.71 19.21; I145 -4.75 5.50 20.05"}, "notes_on_the_results": {"doubts": ["The path's start is a minimum at -1.51 eV in r²SCAN+rVV10, in which I145–H146 parted already. No saddle was located for that, and the path covers only the way on from there."]}, "run_times": ["search for the step's paths with the learned potential PET-MAD and D3(BJ) (146 atoms): 2,773 s on 16 vCPUs (Intel Xeon).", "starts for a second search with the learned potential PET-MAD and D3(BJ) (146 atoms): 237 s on 8 vCPUs (Intel Xeon).", "searches for saddles and their ends with a learned potential, and not DFT (146 atoms): 41 s on one shared H100.", "single points on a second search's paths with the learned potential PET-MAD and D3(BJ) (146 atoms): 130 s on 4 vCPUs (AMD EPYC).", "r²SCAN+rVV10 relaxation in VASP, with the learned potential PET-MAD choosing the steps, 6 runs (142 to 144 atoms): 246 to 790 s each on 32 vCPUs (AMD EPYC).", "r²SCAN+rVV10 single point in VASP, after a rough start in RPBE, 8 runs (142 to 146 atoms): 203 to 324 s each on 32 vCPUs (AMD EPYC, Intel Xeon).", "r²SCAN+rVV10 relaxation of a molecule in VASP, with the learned potential PET-MAD choosing the steps, 3 runs (2 to 4 atoms): 52 to 80 s each on 8 vCPUs (AMD EPYC).", "r²SCAN+rVV10 single point of a molecule in VASP, after a rough start in RPBE, 3 runs (2 to 4 atoms): 91 to 125 s each on 8 vCPUs (AMD EPYC, Intel Xeon).", "r²SCAN+rVV10 search for saddles and their ends in VASP, with the learned potential PET-MAD choosing the steps (146 atoms): 6,417 s on 32 vCPUs (AMD EPYC).", "search for the lowest product with the learned potential PET-MAD and D3(BJ) (146 atoms): 380 s on 16 vCPUs (AMD EPYC).", "first guesses at the step's saddles with the learned potential PET-MAD and D3(BJ) (146 atoms): 358 s on 16 vCPUs (Intel Xeon).", "relaxations with a learned potential, and not DFT (142 atoms): 35 s on one shared H100.", "relaxations with the learned potential PET-MAD and D3(BJ) (142 atoms): 56 s on 8 vCPUs (AMD EPYC).", "rev-vdW-DF2 single point in VASP, after a rough start in RPBE, 4 runs (142 to 146 atoms): 160 to 214 s each on 16 vCPUs (AMD EPYC, Intel Xeon).", "RPBE single point in VASP, after a rough start in RPBE, 4 runs (142 to 146 atoms): 123 to 299 s each on 16 vCPUs (AMD EPYC).", "HSE06-D3(BJ) single point in VASP, after a rough start in RPBE, 4 runs (142 to 146 atoms): 433 to 608 s each on 32 vCPUs (AMD EPYC, Intel Xeon).", "rev-vdW-DF2 single point of a molecule in VASP, after a rough start in RPBE, 2 runs (2 to 4 atoms): 33 s each on 8 vCPUs (AMD EPYC).", "RPBE single point of a molecule in VASP, after a rough start in RPBE, 2 runs (2 to 4 atoms): 17 to 21 s each on 8 vCPUs (AMD EPYC).", "HSE06-D3(BJ) single point of a molecule in VASP, after a rough start in RPBE, 2 runs (2 to 4 atoms): 26 to 27 s each on 8 vCPUs (AMD EPYC).", "r²SCAN+rVV10 force constants by finite differences in VASP, 3 runs (142 to 146 atoms): 5,702 to 6,723 s each on 32 vCPUs (AMD EPYC).", "r²SCAN+rVV10 force constants by finite differences in VASP, 2 runs (2 to 4 atoms): 300 to 459 s each on 8 vCPUs (AMD EPYC)."]}